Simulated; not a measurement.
{"formula": "Sr3Ti2O5F4", "space_group": "I4/mmm", "property": "orbital make-up of the electronic states", "method": {"name": "r²SCAN, with Löwdin's projections of the states", "program": "our DFT code", "known_error": "In our tests on 61 crystals, our DFT code and VASP agreed within 0.05 eV on a centre and 1 point on a share nine times in ten, but another choice of orbitals often changes a share by 10 to 60% of itself, and typically moves a centre by 0.1 eV, or by 0.3 for an early metal's d and 0.7 for a metal's p."}, "notes": ["Our DFT code projects the states on free atoms' orbitals, made orthogonal by Löwdin's method, and our own script averages over energy, so counts and shares are approximate.", "A shell's centre is the mean energy of the middle 80% of its filled states, over all its element's atoms, and its marks are the means around their 10% and 90% points. Its count includes its share of the bonds, so a formally empty shell has one too.", "What a shell has below the lowest energy that is counted, as in the 2s bands of N, O and F, is left out, so its count can be short.", "Energies are from the valence-band top, and states are counted down to −12 eV. A shell may have gaps between its marks, so its centre is a mean and needn't be a level. Weight in a distant band can pull a mark far out, and the centre too.", "The shares of the highest filled and the lowest empty state are means over any states that are degenerate with them. Those within 0.3 eV can differ, since a flatter band nearby can outweigh that state.", "The rest of the states lies in shells that aren't named, such as most elements' outer s, or in no orbital, as between the atoms. Most metals' empty p shells aren't projected on, so their neighbours' counts and shares take in part of that weight.", "The empty d shell of Sr is projected on for the shares, and not for the counts.", "The d shell of Sr is wide enough to take in part of the neighbours' states, so its weight in the filled states can be too high.", "The remaining notes are on the crystal's structure and ground state.", "The gap in r²SCAN is typically 20 to 30% too narrow, by our tests."], "structure": {"cell": {"a": 3.889, "c": 23.201}, "sites": [["Sr", "2a", 0, 0, 0], ["Sr", "4e", 0, 0, 0.186], ["Ti", "4e", 0, 0, 0.4174], ["O", "2b", 0, 0, 0.5], ["O", "8g", 0, 0.5, 0.0846], ["F", "4d", 0, 0.5, 0.25], ["F", "4e", 0, 0, 0.3329]], "relaxed_in": "r²SCAN", "starting_structure": "a calculated one from the Open Quantum Materials Database"}, "values": {"filled_shells": {"Ti 3d": {"electrons_per_atom": 2.0, "centre_eV": -3.82, "lower_mark_eV": -5.1, "upper_mark_eV": -2.0}, "O 2p": {"electrons_per_atom": 5.0, "centre_eV": -2.57, "lower_mark_eV": -4.5, "upper_mark_eV": -1.0}, "F 2p": {"electrons_per_atom": 5.7, "centre_eV": -3.81, "lower_mark_eV": -5.1, "upper_mark_eV": -2.5}}, "shares_within_0.3_eV_of_the_valence_band_top_percent": {"O 2p": 98, "Sr 4d": 1, "the rest": 1}, "shares_within_0.3_eV_of_the_conduction_band_bottom_percent": {"Ti 3d": 94, "F 2p": 3, "Sr 4d": 2, "O 2p": 1}, "shares_of_the_highest_filled_state_percent": {"O 2p": 99, "the rest": 1}, "shares_of_the_lowest_empty_state_percent": {"Ti 3d": 97, "Sr 4d": 3}}, "ground_state": {"method": "r²SCAN", "program": "our DFT code", "energy_above_hull_meV_per_atom": 53, "magnetic_order": "none"}, "run_times": {"this_property": ["Our DFT code, r²SCAN single point with density of states, 2 runs (14 atoms, 7×7×7 k-mesh, 15×15×15 k-mesh for the density of states): 18 to 21 s each on 16 vCPUs (AMD EPYC).", "Of these, the runs added for the analysis of the shells (methods run: r²SCAN) used 4.8 vCPU-minutes.", "Of these, the runs added for the analysis of the band edges (methods run: r²SCAN) used 5.6 vCPU-minutes.", "A calculation may also rest on runs that weren't added for it."]}}